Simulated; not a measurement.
{"formula": "Na2Pu2TiSe6", "space_group": "C2/m", "property": "magnetic ground state among collinear orders", "method": {"name": "r²SCAN+rVV10", "program": "dft", "known_error": "On compounds of Ce, Yb and the actinides in our tests, it told rightly whether a magnet has a net moment or is an antiferromagnet in 29 of 41, and gave moments to 30 of 43 that have no magnetic order."}, "notes": ["The moments are spins alone, and a site's is that within a sphere whose radius is about 0.4 of its atom's shortest bond.", "A label such as Se1 counts that element's sites, in the structure's order.", "The values with spin–orbit coupling rest on a further run, with no atom moved and the spins started along c. All the others leave it out. A small change in an actinide's spin doesn't show that the coupling matters little.", "The polarisation is averaged over about 0.1 eV.", "A partly filled 5f shell has several states in r²SCAN, and a calculation can end in one that is up to 0.1 eV per atom above the lowest, with another gap and another ranking of the magnetic orders.", "The moments on plutonium are the spins alone, without the orbital moment, which opposes the spin and is usually as large or larger. The real moments on plutonium, and their order, may be quite different, or they may vanish. With five 5f electrons plutonium's real moment is about 1 μB at most, and with six it is zero, so a larger spin here doesn't mean a larger real moment.", "r²SCAN+rVV10 can give a metal moments that are too large, or that the real one lacks, and can choose the wrong order."], "caution": "Some of these results are doubtful; see the notes after them.", "values": {"magnetic_order": "ferromagnetic", "kind_of_order_is_decided_in_this_method": false, "net_moment_μB_per_formula_unit": 10.0, "magnetisation_T": 0.4, "site_moments_μB": {"Pu": 4.75, "Ti": 0.22, "Se1": -0.06, "Se2": -0.06}, "spin_polarisation_at_fermi_level_percent": 100, "whole_band_gap_of_the_insulating_spin_eV": 1.6, "with_spin_orbit": {"sizes_of_spin_moments_μB": {"Pu": 4.54, "Ti": 0.3}, "net_spin_moment_μB_per_formula_unit": 9.7}, "without_it_on_the_same_k_points": {"sizes_of_spin_moments_μB": {"Pu": 4.75, "Ti": 0.22}, "net_spin_moment_μB_per_formula_unit": 10.0}, "list_of_orders": [{"order": "parallel spins", "energy_meV_per_magnetic_atom": 0}, {"order": "spins opposed in none of the Pu–Pu pairs at 4.00 Å, none at 4.07 Å, all at 7.17 Å and all at 7.20 Å", "energy_meV_per_magnetic_atom": 0.3}, {"order": "spins opposed in none of the Pu–Pu pairs at 4.00 Å, half at 4.07 Å, none at 7.17 Å and half at 7.20 Å", "energy_meV_per_magnetic_atom": 4.9}, {"order": "spins opposed in none of the Pu–Pu pairs at 4.00 Å, half at 4.07 Å, half at 7.17 Å and none at 7.20 Å", "energy_meV_per_magnetic_atom": 7.4}, {"order": "spins opposed in all of the Pu–Pu pairs at 4.00 Å, half at 4.07 Å, half at 7.17 Å and all at 7.20 Å", "energy_meV_per_magnetic_atom": 14.0}]}, "structure": {"cell": {"a": 7.099, "b": 11.981, "c": 7.198, "beta": 109.48}, "sites": [["Na", "4g", 0, 0.1729, 0], ["Pu", "4h", 0, 0.3332, 0.5], ["Ti", "2c", 0, 0, 0.5], ["Se", "4i", 0.2231, 0, 0.2778], ["Se", "8j", 0.2311, 0.1521, 0.7268]], "relaxed_in": "r²SCAN+rVV10", "starting_structure": "a calculated one from the Alexandria database"}, "ground_state": {"method": "r²SCAN+rVV10", "program": "dft", "energy_above_hull_meV_per_atom": 62}, "notes_on_the_results": {"notes": ["By their coarse meshes of k-points, the list's energies can be several meV off.", "The magnetic order is undecided, since the lowest states are too close to rank with confidence. One of them has opposed spins and no net moment, and the values are for another.", "This is the lowest state found from 13 collinear starts. The list's distances and energies, per Pu, are from rougher runs with fewer k-points, on the structure relaxed from parallel spins. With the full k-points, and relaxed only where that promised a gain, the best other state lies 0.2 meV per Pu higher. The list leaves out further states, from +7.5 up.", "It is a half-metal, with its gap in the minority spin. r²SCAN puts the filled 5f levels of plutonium too high and the empty ones too low, which can close a gap, and then makes its magnetic order and spin polarisation unreliable.", "The ground state's bands, in r²SCAN+rVV10, touch or overlap only slightly, and that functional can close a real gap.", "Spin–orbit coupling takes the ground state's density of states at the Fermi level from 0.04 to 0.10 per eV per atom."]}}